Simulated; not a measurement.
{"formula": "Ba2InGa4Ge3", "space_group": "P-4m2", "property": "orbital make-up of the electronic states", "method": {"name": "r²SCAN, with Löwdin's projections of the states", "program": "our DFT code", "known_error": "In our tests on 61 crystals, our DFT code and VASP agreed within 0.05 eV on a centre and 1 point on a share nine times in ten, but another choice of orbitals often changes a share by 10 to 60% of itself, and typically moves a centre by 0.1 eV, or by 0.3 for an early metal's d and 0.7 for a metal's p."}, "notes": ["Our DFT code projects the states on free atoms' orbitals, made orthogonal by Löwdin's method, and our own script averages over energy, so counts and shares are approximate.", "A shell's centre is the mean energy of the middle 80% of its filled states, over all its element's atoms, and its marks are the means around their 10% and 90% points. Its count includes its share of the bonds, so a formally empty shell has one too.", "Energies are from the Fermi level, and states are counted down to −17 eV. A shell may have gaps between its marks, so its centre is a mean and needn't be a level. Weight in a distant band can pull a mark far out, and the centre too.", "Densities of states are of both spins, and are converged to about 5%, except beside narrow peaks and in dips. Those at the Fermi level are averaged over about 0.1 eV, so beside a steep edge they take in its tail.", "The rest of the states lies in shells that aren't named, such as most elements' outer s, or in no orbital, as between the atoms. Most metals' empty p shells aren't projected on, so their neighbours' counts and shares take in part of that weight.", "The empty d shell of Ba is projected on for the shares, and not for the counts.", "The d shell of Ba is wide enough to take in part of the neighbours' states, so its weight at the Fermi level can be too high.", "These states are calculated without spin–orbit coupling, which would split Ba 5p and In 5p."], "values": {"filled_shells": {"Ba 5p": {"electrons_per_atom": 5.9, "centre_eV": -14.23, "lower_mark_eV": -14.4, "upper_mark_eV": -13.3}, "In 5s": {"electrons_per_atom": 1.2, "centre_eV": -5.79, "lower_mark_eV": -9.3, "upper_mark_eV": -1.8}, "In 5p": {"electrons_per_atom": 2.1, "centre_eV": -3.63, "lower_mark_eV": -10.1, "upper_mark_eV": -0.9}, "Ga 4s": {"electrons_per_atom": 1.2, "centre_eV": -6.42, "lower_mark_eV": -10.3, "upper_mark_eV": -1.9}, "Ga 4p": {"electrons_per_atom": 2.2, "centre_eV": -3.86, "lower_mark_eV": -10.3, "upper_mark_eV": -0.9}, "Ge 4s": {"electrons_per_atom": 1.4, "centre_eV": -8.61, "lower_mark_eV": -10.7, "upper_mark_eV": -3.5}, "Ge 4p": {"electrons_per_atom": 2.9, "centre_eV": -3.37, "lower_mark_eV": -7.4, "upper_mark_eV": -1.1}}, "states_at_the_fermi_level_per_eV_per_atom": 0.25, "mean_states_per_eV_per_atom_in_ranges_from_the_fermi_level": {"−1.5 to 0 eV": 0.29, "−0.3 to 0 eV": 0.23, "0 to 0.3 eV": 0.37, "0 to 1.5 eV": 0.45}, "shares_at_the_fermi_level_percent": {"Ga 4p": 29, "Ge 4p": 20, "Ba 5d": 19, "Ga 4s": 11, "In 5p": 7, "Ge 4s": 6, "In 5s": 4, "the rest": 4}, "states_at_the_fermi_level_per_eV_per_atom_of_its_element": {"Ba 5d": 0.24, "In 5s": 0.088, "In 5p": 0.18, "Ga 4s": 0.072, "Ga 4p": 0.18, "Ge 4s": 0.052, "Ge 4p": 0.17}}, "structure": {"cell": {"a": 4.837, "c": 10.205}, "sites": [["Ba", "2g", 0, 0.5, 0.2553], ["In", "1a", 0, 0, 0], ["Ga", "1c", 0.5, 0.5, 0.5], ["Ga", "1d", 0, 0, 0.5], ["Ga", "2g", 0, 0.5, 0.8691], ["Ge", "1b", 0.5, 0.5, 0], ["Ge", "2g", 0, 0.5, 0.616]], "relaxed_in": "r²SCAN", "starting_structure": "a calculated one from the Alexandria database"}, "ground_state": {"method": "r²SCAN", "program": "our DFT code", "energy_above_hull_meV_per_atom": 83, "magnetic_order": "none"}, "notes_on_the_results": {"notes": ["Within 1.5 eV of the Fermi level the density of states, per eV and atom and averaged over about 0.1 eV, is highest (0.55) at +0.95 eV. Within 1.5 eV of the Fermi level it is lowest (0.19) at −1.15 eV."]}, "run_times": {"this_property": ["Our DFT code, r²SCAN single point with density of states, 2 runs (10 atoms, 256 k-points, 1,372-point k-mesh for the density of states): 40 to 41 s each on 16 vCPUs (AMD EPYC).", "Of these, the runs added for the analysis of the shells (methods run: r²SCAN) used 11 vCPU-minutes.", "Of these, the runs added for the analysis of the Fermi level (methods run: r²SCAN) used 11 vCPU-minutes.", "A calculation may also rest on runs that weren't added for it."]}}